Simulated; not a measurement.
{"formula": "LaY2Pd2", "space_group": "P4/mbm", "property": "relaxed structure and formation energy", "method": {"name": "r²SCAN", "program": "dft", "known_error": "On alloys and other crystals with few anions or none in our tests, it missed measured formation enthalpies by 0.05 eV per atom and volumes by 1.5% on average. Its competing phases and elements may have used any of our builds. Put on one zero, their energies agreed within 0.13 meV per atom in nine of ten, but about one magnetic run in fifty ended in another state."}, "notes": ["A learned potential took the relaxation's first steps, and DFT finished it. No distortion of lower symmetry was looked for, except any that an order of spins or orbitals brings, so the crystal may be unstable against one.", "The hull is built from a list of measured and predicted phases of these elements, in the same method. Most of those were relaxed by a learned potential and then loosely by DFT, which in a few left the potential's cell as it was.", "In our tests the cohesive energies of 22 transition metals missed by 0.4 eV per atom on average, and a compound carries its elements' errors in proportion.", "The states at the Fermi level are averaged over about 0.1 eV.", "The formation energy is relative to double hcp La, hcp Y (ferromagnetic in r²SCAN, unlike the real metal; the moments lower that metal by about 40 meV per Y atom) and fcc Pd (ferromagnetic in r²SCAN, unlike the real metal; the moments lower that metal by about 10 meV per Pd atom).", "Our list of phases has no other structure of this formula, so none was compared."], "caution": "Some of these results are doubtful; see the notes after them.", "values": {"formation_energy_eV_per_atom": -0.655, "energy_above_hull_meV_per_atom": 82, "cohesive_energy_eV_per_atom": 4.73, "band_gap_eV": 0.0, "states_at_fermi_level_per_eV_per_atom": 1.14, "unenhanced_sommerfeld_coefficient_mJ_per_K2_per_mol_of_atoms": 2.69, "density_g_per_cm3": 7.04, "volume_Å3_per_atom": 24.98, "magnetic_order": "none", "dimensions_of_bonding": 3, "is_polar": false, "nearest_neighbours_Å": {"Pd–Pd": 2.89, "Y–Pd": 3.05, "La–Pd": 3.09}, "neighbours": {"La": "4 Pd at 3.09 Å, 8 Y at 3.58 Å and 2 La at 4.02 Å", "Y": "6 Pd (4 at 3.05 and 2 at 3.09 Å), 1 Y at 3.56 Å and 4 La at 3.58 Å", "Pd": "1 Pd at 2.89 Å, 6 Y (4 at 3.05 and 2 at 3.09 Å) and 2 La at 3.09 Å"}, "lowest_mixture_of_other_formulas": [{"formula": "YPd", "space_group": "Cmcm", "share_of_atoms": 0.8, "formation_energy_eV_per_atom": -0.921, "structure_is_from": "the Materials Project"}, {"formula": "La", "share_of_atoms": 0.2}], "energy_above_that_mixture_meV_per_atom": 82}, "structure": {"cell": {"a": 7.884, "c": 4.02}, "sites": [["La", "2a", 0, 0, 0], ["Y", "4h", 0.1598, 0.6598, 0.5], ["Pd", "4g", 0.3703, 0.8703, 0]], "relaxed_in": "r²SCAN", "before_relaxation": {"source": "a calculated one from the Alexandria database", "space_group": "P4/mbm", "cell": {"a": 7.987, "c": 3.952}, "sites": [["La", "2a", 0, 0, 0], ["Y", "4h", 0.1601, 0.6601, 0.5], ["Pd", "4g", 0.3701, 0.8701, 0]]}}, "notes_on_the_results": {"notes": ["In a separate calculation of its elastic constants at 0 K, a strain lowered the structure's energy, so it came out mechanically unstable. These values are for it undistorted.", "No lower state came from starting with parallel or opposed spins."]}, "run_times": {"relaxation_and_ground_state": ["The learned potential PET-MAD, first guess at the structure, which DFT may not use (10 atoms): 10 s on 4 vCPUs (AMD EPYC).", "r²SCAN single point, 11 runs (10 atoms): from 11 s (160 k-points, light settings) to 24 s (160 k-points, spin-polarised, light settings) on 4 vCPUs (AMD EPYC), summing to 3.5 min.", "r²SCAN single point, 6 runs (spin-polarised, light settings): from 12 s to 91 s (both of those: 10 atoms, 160 k-points) on 16 vCPUs (AMD EPYC), summing to 2.8 min.", "r²SCAN relaxation (10 atoms, 160 k-points, 4 steps): 9 s on 16 vCPUs (AMD EPYC).", "r²SCAN single point with band energies (10 atoms, 180 k-points, bands at 109 k-points): 10 s on 16 vCPUs (AMD EPYC).", "Together these used 64 vCPU-minutes."]}}